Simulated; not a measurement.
{"material": "amorphous SiO₂/largely crystalline HfO₂ with an oxide layer of 75% B and 25% Lu", "family": "dipole layers between amorphous silica and largely crystalline hafnia", "design": {"dopant": "Lu", "codopant": "B", "share": 75}, "added_cations_1e14_per_cm2": {"B": 5.44, "Lu": 1.81}, "method": "Learned potentials made this structure. NEP89 quenched the two films, and PET-MAD relaxed them, and then, with every mass set to 25 u, melted the middle of the stack at 5000 K, held it at 3200 K for 4.5 ps, cooled it to 1400 K in 9 ps and then to 100 K, and relaxed it. r²SCAN at 500 eV (PAW, Γ point, dipole correction) then relaxed it for up to 12 steps, towards 0.12 eV/Å. Atoms tagged 0 stayed where the potentials put them, and those tagged 2 moved as one body. The undoped stacks' and crystalline oxides' values were calculated beforehand in the DFT code, with the same PAW files. A threshold shift is the vacuum step of a blank, which is the same stack with a layer of HfO₂, less this stack's.", "check_against_measurements": "This method missed its check: for six elements, differences between mean shifts were 0.32 V off, where 0.25 was allowed and predicting no change gives 0.44. That supports a large change's direction, and not its size. The other quantities are unchecked. No measured shift was compared for B. No measured shift was compared for Lu.", "limits": "There is no silicon channel, gate metal or fixed charge, and the layer was put at the interface by hand. The potentials have no explicit long-range electrostatics. PET-MAD's energies favour large dipoles more than r²SCAN's do, so it probably exaggerates differences between layers. The slab's free faces can set its gap. The melt's height is fixed by an assumed volume for each oxide, which the added thickness mostly repeats.", "note": "This is one small glass. Its step scatters from glass to glass by 0.6 to 1.2 V, depending on the layer, so only the mean of many is a prediction. A state's shares are as the DFT code divides it among the atoms, and another division would give other shares.", "zero_of_the_shifts": "The blank only adds HfO₂ to HfO₂, which should shift nothing, yet its vacuum step lies 0.26 ± 0.05 V from that of the stack with no layer, for an unknown cause. So the zero of these shifts is unsure by about that much, and those from the blank were mostly more negative than the measured ones. This layer's mean shift is negative from the blank and positive from the stack with no layer, so the calculation doesn't show which way it moves a threshold.", "threshold_shift_of_all_cells_V": {"mean": -0.133, "standard_error": 0.079, "cells": 128, "mean_from_the_stack_with_no_layer": 0.132}, "r2SCAN": {"vacuum_step_hafnia_less_silica_eV": -1.895, "slab_gap_eV": 4.196, "highest_filled_state_shares": {"Si": 0.01, "O": 0.92, "Hf": 0.03, "B": 0.0, "Lu": 0.05}, "lowest_empty_state_shares": {"Si": 0.0, "O": 0.39, "Hf": 0.61, "B": 0.0, "Lu": 0.0}, "threshold_shift_V": 0.062, "largest_force_left_eV_per_angstrom": 0.359, "dopants": {"B": {"effective_coordination_number": 2.94, "oxygen_bond_angstrom": 1.367, "share_of_its_oxygens_on_Si": 0.39, "share_of_its_oxygens_on_Hf": 0.61}, "Lu": {"effective_coordination_number": 5.23, "oxygen_bond_angstrom": 2.229, "share_of_its_oxygens_on_Si": 0.2, "share_of_its_oxygens_on_Hf": 0.9}}, "Si_O_Si_bridges": 41, "oxygens_on_one_Si": 14, "O_O_bonds": 0}, "structure_from_the_learned_potentials": {"cell_angstrom": [10.5, 10.5, 29.0], "elements": "Si O O O O Si O Si O O O O O O O O Si O O O O Si Si O Si Si Si Si O O O O O O O O O Si O O O Si Si O O O Si O Si Si Si Si O O Si O O O O O O O Si Si O O Si Si O Si O O Hf O O O Hf O O Hf O Hf Hf Hf O O O Hf Hf Hf O O O O O O O O O O O Hf O Hf Hf O O O Hf Hf O Hf O Hf O O O O O Hf Hf O O O O O Hf O O O O Hf Hf O Hf O O O O O O O Hf Hf B B O O O O Lu O O B O O O O O B O B Lu B", "tags": "11111001100110100000000001110111011111111100100110011011011010110000000121211111112121121212121212212222112111111121222221222111221221112222122211111111111111111111", "positions_angstrom": [[1.316, 9.746, 11.674], [5.918, 4.301, 11.444], [1.273, 1.824, 13.986], [1.14, 8.142, 11.435], [1.517, 10.422, 10.193], [8.188, 0.898, 6.947], [1.486, 5.811, 5.298], [3.032, 4.635, 12.979], [0.13, 5.842, 12.224], [5.612, 6.841, 7.295], [10.018, 4.666, 8.558], [8.23, 3.349, 10.207], [9.21, 4.898, 14.319], [2.063, 1.444, 7.918], [8.511, 9.114, 10.699], [3.98, 1.221, 5.97], [5.26, 0.381, 6.54], [0.76, 6.857, 7.614], [5.217, 0.581, 8.141], [10.128, 4.132, 6.051], [8.543, 2.496, 7.274], [6.962, 6.324, 8.093], [1.515, 7.2, 6.207], [6.756, 0.891, 6.135], [4.861, 9.972, 9.249], [1.333, 6.519, 11.417], [9.283, 2.182, 10.656], [5.128, 0.6, 11.736], [9.312, 0.175, 5.973], [4.387, 4.809, 13.861], [8.158, 5.374, 11.85], [2.665, 6.015, 12.21], [3.102, 7.544, 6.421], [8.401, 9.638, 13.456], [4.171, 3.725, 9.457], [0.091, 0.085, 12.425], [6.245, 9.356, 9.744], [10.348, 1.563, 13.163], [1.874, 4.171, 13.994], [10.248, 1.631, 9.439], [6.78, 5.534, 9.493], [4.73, 3.356, 10.954], [1.259, 4.335, 6.012], [4.125, 8.691, 8.556], [1.442, 5.89, 9.916], [7.865, 5.227, 7.228], [2.407, 1.551, 6.288], [8.779, 7.337, 13.258], [9.214, 5.791, 12.989], [0.943, 5.465, 8.435], [9.067, 4.085, 7.306], [7.739, 9.142, 9.242], [5.471, 1.928, 10.886], [0.387, 9.993, 7.837], [7.967, 10.078, 11.911], [9.182, 1.705, 14.273], [1.448, 0.438, 5.592], [8.341, 1.058, 11.37], [3.425, 3.475, 11.895], [7.754, 7.709, 8.526], [10.224, 2.632, 11.925], [8.077, 10.421, 8.292], [7.332, 4.631, 10.724], [9.964, 8.805, 16.715], [0.643, 8.482, 5.655], [5.111, 9.277, 6.216], [0.287, 9.986, 6.214], [4.492, 8.036, 7.099], [2.027, 2.975, 5.554], [0.948, 0.635, 8.838], [1.867, 4.512, 7.515], [0.756, 3.273, 15.959], [8.479, 9.732, 22.163], [0.726, 5.954, 19.597], [4.599, 9.726, 23.65], [6.226, 9.666, 15.879], [1.945, 2.577, 17.526], [6.552, 0.254, 19.072], [8.543, 9.722, 19.913], [3.015, 0.686, 14.207], [9.44, 8.45, 15.223], [4.729, 7.792, 19.568], [0.645, 0.971, 23.26], [2.33, 9.758, 18.059], [7.364, 0.984, 21.88], [4.564, 7.14, 14.445], [1.077, 8.882, 16.708], [5.896, 0.978, 23.274], [5.225, 7.86, 16.139], [3.236, 6.217, 22.169], [3.979, 8.199, 17.718], [1.79, 9.719, 23.688], [3.95, 10.116, 15.654], [4.599, 6.22, 23.651], [3.508, 6.263, 20.041], [1.791, 6.216, 23.688], [1.202, 9.091, 19.485], [7.044, 6.232, 23.702], [1.794, 2.717, 23.687], [8.643, 6.29, 20.037], [4.649, 4.476, 21.686], [0.647, 7.969, 23.265], [4.645, 0.974, 21.688], [0.646, 4.469, 23.264], [8.918, 3.809, 16.002], [3.558, 2.718, 20.114], [4.602, 2.728, 23.643], [3.848, 9.723, 19.876], [5.124, 3.389, 16.512], [10.4, 7.655, 19.702], [9.132, 10.126, 17.14], [4.783, 1.16, 19.49], [2.966, 2.476, 15.492], [9.822, 4.453, 19.565], [9.892, 0.983, 21.676], [3.524, 1.055, 17.958], [9.896, 7.977, 21.681], [4.649, 7.968, 21.691], [9.849, 9.732, 23.634], [5.896, 4.479, 23.276], [8.482, 6.232, 22.169], [8.84, 4.93, 17.722], [7.367, 7.98, 21.883], [7.045, 2.73, 23.696], [7.042, 9.73, 23.693], [9.464, 7.692, 17.848], [4.38, 4.475, 19.448], [6.717, 8.381, 19.085], [2.118, 0.969, 21.872], [9.85, 6.227, 23.642], [8.686, 2.823, 20.046], [8.48, 2.733, 22.165], [3.235, 9.72, 22.171], [0.567, 3.131, 18.827], [7.627, 6.538, 18.215], [5.814, 5.961, 18.966], [9.894, 4.48, 21.68], [2.122, 7.967, 21.879], [7.366, 4.486, 21.885], [2.118, 4.468, 21.874], [1.033, 0.802, 17.901], [9.852, 2.728, 23.636], [5.898, 7.976, 23.278], [3.234, 2.72, 22.166], [7.288, 9.638, 19.341], [8.893, 8.445, 13.983], [6.968, 7.126, 16.489], [5.026, 3.737, 7.085], [6.946, 3.757, 15.873], [8.748, 2.117, 17.074], [9.56, 1.189, 18.864], [4.152, 10.354, 10.655], [5.643, 1.412, 15.892], [1.684, 3.095, 14.876], [3.363, 4.057, 17.766], [2.45, 9.933, 12.816], [4.509, 1.142, 13.122], [5.578, 2.995, 18.455], [4.825, 5.482, 16.071], [5.238, 0.12, 15.841], [6.369, 10.184, 12.179], [4.59, 5.807, 14.767], [7.972, 0.693, 15.718], [4.603, 3.726, 8.226]]}, "structure_after_r2SCAN": {"cell_angstrom": [10.5, 10.5, 29.0], "elements": "Si O O O O Si O Si O O O O O O O O Si O O O O Si Si O Si Si Si Si O O O O O O O O O Si O O O Si Si O O O Si O Si Si Si Si O O Si O O O O O O O Si Si O O Si Si O Si O O Hf O O O Hf O O Hf O Hf Hf Hf O O O Hf Hf Hf O O O O O O O O O O O Hf O Hf Hf O O O Hf Hf O Hf O Hf O O O O O Hf Hf O O O O O Hf O O O O Hf Hf O Hf O O O O O O O Hf Hf B B O O O O Lu O O B O O O O O B O B Lu B", "tags": "11111001100110100000000001110111011111111100100110011011011010110000000121211111112121121212121212212222112111111121222221222111221221112222122211111111111111111111", "positions_angstrom": [[1.384, 9.735, 11.575], [5.999, 4.244, 11.42], [1.494, 1.858, 13.778], [1.143, 8.171, 11.229], [1.616, 10.468, 10.142], [8.188, 0.898, 6.947], [1.486, 5.811, 5.298], [3.18, 4.72, 12.8], [0.176, 5.912, 12.017], [5.612, 6.841, 7.295], [10.018, 4.666, 8.558], [8.277, 3.406, 10.152], [9.507, 5.117, 14.19], [2.063, 1.444, 7.918], [8.541, 9.189, 10.678], [3.98, 1.221, 5.97], [5.26, 0.381, 6.54], [0.76, 6.857, 7.614], [5.217, 0.581, 8.141], [10.128, 4.132, 6.051], [8.543, 2.496, 7.274], [6.962, 6.324, 8.093], [1.515, 7.2, 6.207], [6.756, 0.891, 6.135], [4.861, 9.972, 9.249], [1.427, 6.575, 11.298], [9.328, 2.24, 10.584], [5.113, 0.551, 11.767], [9.312, 0.175, 5.973], [4.554, 4.864, 13.66], [8.172, 5.432, 11.839], [2.753, 6.133, 12.133], [3.102, 7.544, 6.421], [8.613, 9.777, 13.385], [4.402, 3.656, 9.303], [0.214, 0.178, 12.29], [6.25, 9.36, 9.746], [10.564, 1.675, 12.976], [2.075, 4.194, 13.821], [10.234, 1.616, 9.374], [6.78, 5.554, 9.496], [4.828, 3.326, 10.846], [1.259, 4.335, 6.012], [4.125, 8.691, 8.556], [1.575, 5.864, 9.851], [7.865, 5.227, 7.228], [2.407, 1.551, 6.288], [8.836, 7.478, 13.127], [9.313, 5.948, 12.848], [0.943, 5.465, 8.435], [9.067, 4.085, 7.306], [7.741, 9.148, 9.239], [5.486, 1.868, 10.911], [0.387, 9.993, 7.837], [8.02, 10.17, 11.885], [9.486, 1.978, 14.134], [1.448, 0.438, 5.592], [8.397, 1.156, 11.369], [3.482, 3.576, 11.683], [7.754, 7.709, 8.526], [10.376, 2.724, 11.746], [8.077, 10.421, 8.292], [7.379, 4.662, 10.706], [10.755, 9.119, 16.127], [0.643, 8.482, 5.655], [5.111, 9.277, 6.216], [0.287, 9.986, 6.214], [4.492, 8.036, 7.099], [2.027, 2.975, 5.554], [0.948, 0.635, 8.838], [1.867, 4.512, 7.515], [1.164, 3.326, 15.807], [9.321, 9.988, 21.7], [1.516, 6.135, 19.117], [5.44, 9.981, 23.186], [6.654, 9.779, 15.562], [2.67, 2.763, 17.26], [7.395, 0.498, 18.515], [9.352, 9.969, 19.454], [2.914, 0.411, 14.233], [10.269, 8.591, 14.665], [5.573, 8.025, 19.105], [1.486, 1.226, 22.797], [3.248, 10.018, 17.507], [8.206, 1.239, 21.417], [5.098, 7.217, 14.043], [1.856, 9.52, 15.911], [6.738, 1.234, 22.811], [5.962, 7.831, 15.712], [4.078, 6.472, 21.706], [4.763, 8.272, 17.288], [2.632, 9.974, 23.225], [4.351, 10.207, 15.537], [5.441, 6.475, 23.188], [4.357, 6.497, 19.591], [2.633, 6.471, 23.225], [2.214, 9.044, 18.826], [7.886, 6.487, 23.239], [2.636, 2.972, 23.224], [9.452, 6.57, 19.557], [5.491, 4.731, 21.223], [1.489, 8.224, 22.802], [5.487, 1.229, 21.225], [1.488, 4.724, 22.8], [9.584, 3.841, 15.699], [4.368, 2.972, 19.661], [5.444, 2.983, 23.18], [4.733, 9.977, 19.375], [5.785, 3.462, 16.098], [11.25, 7.852, 19.197], [9.817, 10.325, 16.606], [5.631, 1.415, 19.067], [3.229, 2.431, 15.224], [10.563, 4.688, 19.122], [10.734, 1.238, 21.213], [4.322, 1.348, 17.578], [10.738, 8.233, 21.218], [5.491, 8.224, 21.228], [10.691, 9.988, 23.171], [6.737, 4.734, 22.813], [9.324, 6.487, 21.706], [9.544, 5.121, 17.312], [8.209, 8.236, 21.42], [7.886, 2.985, 23.233], [7.883, 9.985, 23.23], [10.42, 7.946, 17.283], [5.194, 4.722, 18.981], [7.555, 8.625, 18.594], [2.96, 1.224, 21.409], [10.692, 6.482, 23.179], [9.42, 3.085, 19.645], [9.322, 2.988, 21.702], [4.077, 9.975, 21.708], [1.314, 3.308, 18.565], [8.474, 6.807, 17.707], [6.642, 6.215, 18.43], [10.735, 4.736, 21.217], [2.964, 8.222, 21.416], [8.208, 4.741, 21.422], [2.96, 4.723, 21.411], [1.835, 0.969, 17.697], [10.694, 2.984, 23.173], [6.739, 8.231, 22.815], [4.076, 2.976, 21.702], [8.113, 9.88, 18.835], [9.245, 8.593, 13.758], [7.809, 7.34, 15.968], [5.164, 3.722, 6.906], [7.588, 3.545, 15.471], [9.311, 2.284, 16.946], [10.327, 1.406, 18.554], [4.164, 10.303, 10.668], [6.033, 1.499, 15.469], [2.007, 3.071, 14.661], [4.113, 4.27, 17.333], [2.465, 9.727, 12.762], [4.376, 0.988, 13.114], [6.363, 3.207, 18.023], [5.664, 5.578, 15.591], [5.645, 0.202, 15.502], [6.433, 10.228, 12.206], [5.091, 5.89, 14.372], [8.318, 0.986, 15.602], [4.829, 3.668, 8.076]]}, "run_times": ["melt and quench of 2 cells with the learned potential PET-MAD, 64 runs (164 atoms): 1,990 to 3,538 s each on 4 vCPUs (AMD EPYC, Intel Xeon).", "r²SCAN relaxation, 128 runs (164 atoms): 103 to 1,039 s each on 16 vCPUs (AMD EPYC, Intel Xeon).", "HSE06 single point, 4 runs (164 atoms): 439 to 869 s each on 16 vCPUs (AMD EPYC, Intel Xeon)."]}